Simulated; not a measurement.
{"formula": "Li3Pu3SnS8", "space_group": "R-3m", "property": "Bader charges", "method": {"name": "r²SCAN, with Bader's analysis of the density", "program": "our DFT code", "known_error": "In our tests on over 100 crystals, our DFT code's and VASP's mean charges of an element differed by 0.01 e in the median, and by about 0.3 e at most, in perchlorates, where our DFT code's match a calculation with all the electrons."}, "notes": ["Sites are numbered by element in the order of the structure's list, and are given only where an element's atoms differ by 0.05 e or more.", "A Bader charge is not an oxidation state: in a salt it's usually smaller, and in an alloy it also counts how the atoms share the space.", "Our own script averages the atoms' charges, and gives any maximum of the density on a bond between two like atoms of a non-metal or metalloid to those atoms.", "Electrons between the atoms, as in an electride, count as an atom's unless the density has a maximum there.", "The values leave out spin–orbit coupling.", "The remaining notes are on the crystal's structure and ground state.", "A partly filled 5f shell has several states in r²SCAN, and a calculation can end in one that is up to 0.1 eV per atom above the lowest, with another gap and another ranking of the magnetic orders.", "r²SCAN puts the filled 5f levels of plutonium too high and the empty ones too low, which can close a gap, and then makes its magnetic order unreliable.", "r²SCAN can give a metal moments that are too large, or that the real one lacks, and can choose the wrong order."], "caution": "The crystal's structure or ground state is in some doubt; see the notes after the results.", "structure": {"cell": {"a": 7.966, "c": 18.332}, "sites": [["Li", "9d", 0.5, 0, 0.5], ["Pu", "9e", 0.5, 0, 0], ["Sn", "3a", 0, 0, 0], ["S", "6c", 0, 0, 0.2494], ["S", "18h", 0.1548, 0.8452, 0.0807]], "relaxed_in": "r²SCAN", "starting_structure": "a calculated one from the Alexandria database"}, "values": {"mean_charges_e": {"Li": 0.91, "Pu": 1.83, "Sn": 1.65, "S": -1.23}, "charges_of_unlike_sites_e": {"S1": -1.33, "S2": -1.2}, "mean_basin_volumes_Å3": {"Li": 4.0, "Pu": 20.4, "Sn": 14.9, "S": 30.9}}, "ground_state": {"method": "r²SCAN", "program": "our DFT code", "energy_above_hull_meV_per_atom": 37, "magnetic_order": "ferromagnetic", "kind_of_order_is_decided_in_this_method": false}, "notes_on_the_results": {"notes": ["The remaining notes are on the crystal's structure and ground state.", "The ground state's moments on plutonium are the spins alone, without the orbital moments that spin–orbit coupling brings. The real moments on plutonium, and their order, may be quite different, or they may vanish.", "The magnetic order is undecided, since the lowest states are too close to rank with confidence.", "Spin–orbit coupling takes the ground state's density of states at the Fermi level from 0.22 to 0.27 per eV per atom."]}, "run_times": {"this_property": ["Our DFT code, r²SCAN single point with Bader charges (15 atoms, 400 k-points, spin-polarised): 59 s on 16 vCPUs (Intel Xeon)."]}}